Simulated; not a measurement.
{"formula": "GaN", "space_group": "P6_3mc", "property": "the elastic constants, and the bulk, shear and Young's moduli", "method": {"name": "small strains, starting from the crystal as relaxed in AM05", "program": "VASP 6.6.1", "run_in": "AM05", "as_run": ["VASP strained the relaxed crystal, in AM05."], "in_general": "The cell is strained slightly along each independent direction, its atoms are relaxed, and the elastic constants are read from the stresses, in the ground state's own method and magnetic order. The moduli are Hill's means for a dense polycrystal at 0 K. They say how a perfect crystal gives at first, and nothing of when it yields or breaks. Our DFT code, VASP or ABINIT gives the forces and stresses, and our own scripts fit the constants to them. Outside our DFT code they also relax the atoms, and they correct VASP's stress for its cutoff."}, "notes": ["VASP strained the relaxed crystal, in AM05."], "values": {"bulk_modulus_in_GPa": 186, "shear_modulus_in_GPa": 108, "Young's_modulus_in_GPa": 272}, "structure": {"cell": {"a": 3.186, "c": 5.188}, "sites": [["Ga", "2b", "1/3", "2/3", 0], ["N", "2b", "1/3", "2/3", 0.3768]], "relaxed_in": "AM05", "starting_structure": "a calculated one from the Materials Project"}, "notes_on_the_results": {"notes": ["Elastic constants in GPa (atoms relaxed under strains of about 1%, x along a and y in the plane of a and b): C₁₁ = 344, C₁₂ = 125, C₁₃ = 89.9, C₃₃ = 376, C₄₄ = 92.6.", "A polycrystal, by Hill's mean: bulk modulus 186 GPa, shear modulus 108 GPa, Young's modulus 272 GPa, Poisson's ratio 0.26."]}, "run_times": {"this_calculation": ["The learned potential PET-OMat, finite-difference Hessian to precondition DFT's relaxation, 4 runs (4 atoms): 11 to 13 s each on 4 vCPUs (AMD EPYC), summing to 49 s.", "VASP, AM05 relaxation in a fixed cell for the elastic constants, 4 runs (4 atoms, 486 k-points): from 19 s (2 steps) to 42 s (3 steps) on 16 vCPUs, summing to 2.0 min.", "Together these used 36 vCPU-minutes."]}}